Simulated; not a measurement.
{"formula": "Y8Sn5Sb", "space_group": "I-4", "property": "electric field gradients and quadrupole couplings", "method": {"name": "r²SCAN", "program": "dft", "known_error": "In our tests on 74 crystals, none a known magnet or with a U, 83 quadrupole couplings lay typically 10% from the measured ones, but small ones can be far off, and in four salts with nearly degenerate d orbitals Fe's Mössbauer splittings were mostly 1.6 to 3 times too large."}, "notes": ["The gradients are for atoms at rest. Vzz is the tensor's principal value of largest size. A coupling is the size of eQVzz/h, for the isotope's tabulated quadrupole moment Q (Stone, IAEA, INDC(NDS)-0833, 2021). A site's number counts its element's sites in the structure's order.", "Spin–orbit coupling is left out, which can move the gradients at and beside Sn and Sb. In our tests it moved some heavy elements' by next to nothing, and Bi's in Bi₂Se₃ by over half.", "The gradients are those of the magnetic state, whose order, uneven filling of the orbitals or slight distortion can give a site a gradient or an asymmetry that the structure's symmetry forbids. Where it makes a site's atoms differ, the largest is given. An NQR line leaves out the hyperfine field of that order, which would split it."], "caution": "Some of these results are doubtful; see the notes after them.", "values": {"sites": {"Y1": {"Vzz_1e21_V_per_m2": 1.55, "asymmetry": 0.84}, "Y2": {"Vzz_1e21_V_per_m2": 1.71, "asymmetry": 0.41}, "Sn1": {"Vzz_1e21_V_per_m2": 7.19, "asymmetry": 0.0}, "Sn2": {"Vzz_1e21_V_per_m2": 6.95, "asymmetry": 0.09}, "Sb": {"Vzz_1e21_V_per_m2": 9.48, "asymmetry": 0.0, "Vzz_axis": "along c", "isotope": "121Sb", "quadrupole_coupling_size_MHz": 125, "highest_NQR_line_MHz": 37.4}}}, "structure": {"cell": {"a": 9.282, "c": 9.286}, "sites": [["Y", "8g", 0.0705, 0.1787, 0.3045], ["Y", "8g", 0.0713, 0.3197, 0.9439], ["Sn", "2a", 0, 0, 0], ["Sn", "8g", 0.1256, 0.2501, 0.6241], ["Sb", "2c", 0, 0.5, 0.25]], "relaxed_in": "r²SCAN", "starting_structure": "a calculated one from the Alexandria database"}, "ground_state": {"method": "r²SCAN", "program": "dft", "energy_above_hull_meV_per_atom": 21, "magnetic_order": "ferromagnetic", "kind_of_order_is_decided_in_this_method": false}, "notes_on_the_results": {"notes": ["By Löwdin's projections, Sb's p orbital along the axis of Vzz holds 1.28 electrons, and the two across it 1.33 each on average. These counts move charge from anions to cations, so they compare only between sites with like neighbours, and to about 0.03 electron. In our tests an imbalance of under 0.2 electron followed the gradient poorly.", "At Y1, Y2, Sn1 and Sn2, a coarser mesh of k-points may change the gradient by up to a quarter, or by 0.04 × 10²¹ V/m² where it is small.", "Where the asymmetry is near 1, Vzz's sign and axis say little.", "The remaining notes are on the crystal's structure and ground state.", "The magnetic order is undecided, since no order with opposed spins was tried. DFT often gives a metal weak moments that the real one lacks, so this one's may not be real."]}, "run_times": {"this_property": ["r²SCAN single point with electric field gradients, 2 runs (14 atoms, spin-polarised): 54 s (6×6×6 k-mesh) and 89 s (500 k-points) on 16 vCPUs (AMD EPYC).", "r²SCAN single point (14 atoms, 6×6×6 k-mesh, spin-polarised): 69 s on 16 vCPUs (AMD EPYC).", "Together these used 57 vCPU-minutes."]}}